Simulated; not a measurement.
{"material": "amorphous TeO₂", "nominal_atomic_percent": {"O": 66.67, "Te": 33.33}, "how_its_cells_were_made": "The learned potential PET-MAD-S 1.6 cooled 6 melts of about 99 atoms (starting temperature 2700 to 2900 K) at 60 to 64 K/ps, with its pressure corrected to DFT's, to 45% of their starting temperature, and then to 300 K in a few ps. VASP, in r²SCAN+rVV10 without spin, then relaxed each glass's atoms and volume at 0 K. Springs kept the hot anions from pairing. So fast a quench leaves more disorder than a real glass has, and the composition may really crystallise or unmix.", "cell": "Number 5 of 6. One cell's values scatter about the glass's.", "atoms_in_the_cell": {"O": 66, "Te": 33}, "structure": {"method": "A learned potential's quench, last relaxed in r²SCAN+rVV10 by our DFT code.", "cubic_cell_side_angstrom": 11.569, "positions_angstrom": {"O": [[10.58, 7.61, 0.33], [1.73, 6.5, 0.17], [1.74, 10.6, 2.16], [4.84, 9.51, 8.01], [10.05, 8.12, 7.35], [8.83, 3.49, 5.55], [8.26, 4.59, 2.97], [2.59, 8.53, 10.19], [4.82, 5.88, 0.06], [0.67, 5.04, 4.49], [3.76, 9.58, 3.66], [1.11, 7.76, 3.97], [8.85, 1.44, 3.83], [9.25, 4.99, 0.48], [6.52, 1.95, 9.6], [11.34, 6.01, 2.21], [9.52, 10.92, 8.42], [2.13, 4.33, 10.15], [11.25, 3.37, 6.02], [8.7, 4.88, 7.85], [5.09, 4.85, 2.42], [6.33, 7.55, 1.2], [4.35, 2.15, 6.51], [6.54, 2.64, 4.65], [5.52, 0.17, 4.7], [10.07, 10.3, 11.53], [10.43, 0.76, 1.88], [8.67, 10.4, 3.3], [6.22, 9.51, 3.12], [3.12, 5.67, 4.59], [2.99, 0.74, 3.87], [5.4, 2.03, 2.31], [9.73, 6.49, 9.71], [8.17, 8.51, 10.68], [6.81, 3.82, 0.61], [0.67, 2.32, 3.72], [11.34, 1.34, 8.61], [1.09, 0.92, 6.15], [7.49, 8.46, 8.01], [6.52, 10.63, 0.71], [5.54, 6.98, 3.72], [3.99, 9.52, 0.66], [7.8, 7.7, 5.61], [0.21, 3.47, 1.19], [10.38, 9.05, 4.99], [9.93, 0.55, 5.95], [9.78, 5.84, 4.87], [6.8, 11.13, 8.04], [1.94, 11.01, 11.02], [4.31, 7.75, 5.99], [8.61, 1.92, 8.18], [2.9, 3.44, 2.17], [6.02, 4.84, 9.47], [1.67, 3.29, 7.74], [8.43, 7.48, 2.98], [6.55, 3.49, 7.43], [4.03, 4.98, 7.13], [4.24, 0.71, 0.13], [5.58, 7.52, 9.63], [10.94, 4.05, 9.27], [3.5, 10.28, 6.05], [9.26, 1.57, 11.09], [2.31, 10.73, 8.36], [0.82, 6.62, 9.0], [2.84, 1.66, 9.52], [1.17, 9.17, 6.39]], "Te": [[4.77, 6.75, 1.96], [10.69, 0.5, 11.54], [8.03, 1.81, 5.62], [11.19, 5.72, 0.34], [0.01, 7.83, 5.76], [0.98, 2.87, 9.48], [8.65, 9.11, 6.55], [2.93, 9.13, 7.54], [6.47, 6.24, 10.69], [2.1, 9.28, 0.3], [1.5, 2.69, 5.84], [10.42, 4.04, 4.39], [9.96, 8.46, 10.27], [5.14, 9.76, 5.01], [4.8, 3.39, 1.16], [1.55, 6.08, 3.2], [4.67, 3.39, 7.95], [1.4, 2.27, 1.96], [10.45, 5.56, 8.21], [10.09, 11.54, 3.65], [4.73, 6.01, 5.45], [3.45, 11.54, 9.87], [7.71, 3.55, 9.05], [2.12, 10.65, 3.99], [4.76, 1.94, 4.47], [6.3, 9.36, 9.19], [7.64, 9.07, 1.99], [2.4, 6.29, 9.95], [7.93, 6.23, 4.29], [4.9, 11.12, 1.49], [7.89, 0.5, 9.31], [8.49, 3.55, 1.42], [11.1, 11.52, 7.39]]}}, "density": {"method": "The volume that VASP's r²SCAN+rVV10 gave after the learned potential's quench.", "known_error": "It was 4% from the measured density (root mean square) in 45 oxide glasses and dense films.", "g_per_cm3": 5.65}, "thermal_conductivity": {"method": "Calculated by the harmonic theory of Allen and Feldman, in r²SCAN+rVV10 without spin, by our plane-wave PAW DFT code. That relaxed the cell's atoms again at its volume, to 0.003 eV/Å, and found its force constants by perturbation theory, at 500 eV and Γ. They were interpolated to 4×4×4 wavevectors, with the long-ranged forces of the Born charges. A mode's diffusivity sums its couplings to the others by the heat flux, and we gave that sum's delta function a Gaussian's standard deviation of 0.88 meV, which is four spacings of the lower half of the modes. The modes have Bose–Einstein statistics, and the structure is frozen at every temperature. Anharmonicity, the long free paths of sound waves, any electrons' heat and a film's interfaces are left out.", "known_error": "It usually reads low, and it failed its check on films. For about 55 bulk oxide glasses at room temperature, it gave a median 0.8 of the measured value, and 0.65 to 1.1 for eight in ten. About a quarter of those were measured as diffusivities, which we multiplied by our own heat capacities. For 19 oxide and nitride films the median was 0.8 too, but that range was 0.5 to 1.6, and it predicted the changes between one laboratory's films no better than assuming none. In–Zn and In–Ga–Zn oxides read 0.45 to 0.75, and no oxide of Hf or Zr could be checked. Other temperatures are nearly unchecked, and the cold values can be much lower still, as Si₃N₄'s was at 100 K.", "at_300_k_w_per_m_k": 0.523, "along_x_y_and_z_at_300_k_w_per_m_k": [0.52, 0.537, 0.512], "by_temperature_w_per_m_k": {"100 K": 0.305, "150 K": 0.389, "200 K": 0.448, "250 K": 0.491, "300 K": 0.523, "400 K": 0.564, "500 K": 0.587, "600 K": 0.601}}, "dielectric_response": {"method": "Perturbation theory in r²SCAN+rVV10 by our DFT code, on a shifted 2×2×2 mesh, with the ions' part from the harmonic modes at Γ. One soft mode can dominate that part in a cell.", "known_error": "These weren't themselves checked against measurements. In 356 oxide cells both constants were a median 2% above those of a method in VASP, whose static constant erred by about 25% against measured oxides. That one was 1.6 to 1.8 times too high for five of nine films with much La or Zr, and only 0.4 to 0.6 of the four highest measured constants, those of Nb₂O₅, SrTa₂O₆, LaLuO₃ and a bismuth borate.", "electronic_dielectric_constant": 4.83, "static_dielectric_constant": 26.8, "mean_born_charges_e": {"O": -2.31, "Te": 4.61}}, "run_times": ["r²SCAN+rVV10 relaxation, perturbation theory with a field and Allen–Feldman sums in our DFT code (99 atoms): 866 s on 16 vCPUs (AMD EPYC)."]}